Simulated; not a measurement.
{"formula": "GaPO4", "space_group": "I-4", "property": "refractive index and optical absorption", "method": {"name": "r²SCAN by independent particles, moved to HSE06's gap, without excitons, local fields, phonons or spin–orbit coupling", "program": "dft", "known_error": "In our tests on 54 crystals with direct gaps over 1.2 eV, it missed the refractive index measured below the gap by 3% on average, while Abbe numbers were about a quarter too high, and absorption near the edge was often only half the measured."}, "notes": ["The onsets share the error of HSE06's gap. In our tests on 19 crystals other than halides to which it gave over 6 eV, HSE06 missed the measured gap, mostly an edge of absorption, by 0.65 eV on average, and was usually too narrow.", "The remaining notes are on the crystal's structure and ground state.", "The gap in r²SCAN is typically 20 to 30% too narrow, by our tests."], "caution": "The crystal's structure or ground state is in some doubt; see the notes after the results.", "values": {"refractive_index_at_long_wavelengths": 1.52, "electronic_permittivity": 2.32, "refractive_index_at_589_nm": 1.53, "refractive_index_at_589_nm_by_polarisation": {"across c": 1.54, "along c": 1.53}, "birefringence_at_long_wavelengths": 0.011, "birefringence_at_589_nm": 0.011, "abbe_number": 74, "onset_of_direct_absorption_at_1_per_μm_eV": 7.56, "onset_above_band_gap_eV": 0.74, "onset_of_direct_absorption_at_10_per_μm_eV": 8.16, "direct_absorption_at_589_nm_per_μm": 0, "efficiency_of_an_ideal_solar_cell_0.5_μm_thick_by_direct_absorption_percent": 0.0}, "measured": ["Measured on GaPO4 (P3121): electronic permittivity 2.57 (optical).", "Measured on GaPO4 (cristobalite type): refractive index 1.56 (at 589 nm).", "Measured on GaPO4 (P3121): refractive index 1.599 (single crystal, in the basal plane).", "Measured on GaPO4 (P3121): refractive index 1.611 (single crystal, along c).", "Measured on GaPO4 (quartz type, P3121): refractive index 1.603 (at 589 nm)."], "structure": {"cell": {"a": 4.906, "c": 7.413}, "sites": [["Ga", "2a", 0, 0, 0], ["P", "2c", 0, 0.5, 0.25], ["O", "8g", 0.1365, 0.2793, 0.1344]], "relaxed_in": "r²SCAN", "starting_structure": "a calculated one from the Alexandria database"}, "ground_state": {"method": "r²SCAN", "program": "dft", "energy_above_hull_meV_per_atom": 7, "magnetic_order": "none"}, "notes_on_the_results": {"notes": ["Every transition is moved up by 1.26 eV, which makes the least direct gap 7.10 eV, as in HSE06. The band gap in HSE06 is 6.82 eV, and without phonons nothing is absorbed between the two.", "The transition across r²SCAN's least direct gap, at Γ, is weak: its Kane energy 2|p|²/m is 0.16 eV, as a mean over polarisations (0.24 across c and 0.00 along c). That is summed over the 2 transitions within about 0.03 eV of the lowest. The first transition at that point whose mean Kane energy is 1 eV or more lies 0.91 eV higher.", "Direct absorption that is under 1 per μm, but can still matter in a thick piece, begins at the least direct gap of 7.10 eV.", "Some polarisation reaches 1 per μm at 7.49 eV, and at 7.64 eV all of them do, a spread of 0.14 eV. By axis, it is first reached at 7.64 eV across c and 7.49 eV along c.", "Up to 14 eV, the mean ε₂, smoothed by 0.1 eV, has peaks of 2.2 at 9.3 eV, 2.6 at 12.3 eV, 2.5 at 12.8 eV and 3.0 at 13.4 eV.", "The remaining notes are on the crystal's structure and ground state.", "The crystal lies 7 meV per atom above another structure of this formula, a measured one (COD 1518035) in space group P3_121."]}, "run_times": {"this_property": ["HSE06 single point (6 atoms, 4×4×4 k-mesh): 4 s on 16 vCPUs (AMD EPYC).", "r²SCAN single point with independent-particle optics (6 atoms, 6×6×6 k-mesh, 42 bands, k·p interpolation between the k-points): 11 s on 4 vCPUs (AMD EPYC).", "r²SCAN single point with independent-particle optics (6 atoms, 6×6×6 k-mesh, 1 k-point for the optics, 14 empty bands): 5 s on 4 vCPUs (AMD EPYC).", "Together these used 2.1 vCPU-minutes."]}}